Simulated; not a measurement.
{"formula": "Au4InSb", "space_group": "P2/c", "property": "optical response and colour of a metal", "method": {"name": "r²SCAN", "program": "dft", "known_error": "In our tests on 21 metals, its reflectance near 633 nm missed the measured one by 4 percentage points in the median, but by 19 to 28 in copper, TiN and AuAl₂, and in an earlier test by 38 in VN."}, "notes": ["The spectrum is that of independent particles, without local fields or spin–orbit coupling. The free electrons' damping isn't calculated, but taken as 0.1 eV. The transitions between bands are smeared by 0.1 eV, and their lifetimes, which would smooth peaks and dips, are left out.", "A reflectance is a flat surface's at normal incidence, and the colour is that of its mirror reflection in daylight. They and ε are means over polarisations. The film is free-standing and has that mean ε, and the sunlight is AM1.5G. The sphere is far smaller than the wavelength, and a value for a range is a mean over photon energy.", "r²SCAN puts the filled d bands of Au too high, so any transitions from them begin too low, in a true metal by some tenths of an eV.", "The lowest plasmon is taken as the first energy at which ε₁ rises through zero with an ε₂ under 2, or under 5 if that zero is sharp. The strongest peak of energy loss can lie far higher. Over 8 eV ε₁ often grazes zero, so the plasmon can be many eV wide, and another zero could have counted. Its energy hasn't been tested against measurement."], "values": {"unscreened_plasma_energy_of_free_electrons_eV": 5.04, "least_unscreened_plasma_energy_over_polarisations_eV": 4.83, "polarisation_of_plasmon_and_onset": "none, as they are those of the mean ε", "lowest_plasmon_eV": 9.95, "interband_onset_eV": null, "reflectance_percent": {"450 nm": 64, "550 nm": 73, "633 nm": 74, "650 nm": 74}, "permittivity_at_633_nm": {"ε1": -18, "ε2": 19}, "interband_ε2": {"0.5 eV": 110, "0.75 eV": 76, "1 eV": 59, "1.25 eV": 43, "1.5 eV": 35, "2 eV": 18, "3 eV": 8.8, "5 eV": 4.9}, "plasmonic_quality_−ε1/ε2_at_633_nm": 0.95, "colour_CIELAB": {"L*": 88, "a*": -1, "b*": 7, "C*": 7}, "sunlight_absorbed_by_an_opaque_piece_percent": 27, "daylight_through_a_10_nm_film_percent": 24, "width_of_hyperbolic_range_eV": 0.0, "absorption_of_a_small_sphere_in_water_um2_per_um3": {"400 to 700 nm": 17, "700 to 1350 nm": 2.8}, "mean_interband_ε2_from_800_to_2500_nm": 61}, "structure": {"cell": {"a": 7.04, "b": 6.63, "c": 5.627, "beta": 101.94}, "sites": [["Au", "4g", 0.1816, 0.0471, 0.4512], ["Au", "4g", 0.3081, 0.4674, 0.5523], ["In", "2e", 0, 0.6713, 0.25], ["Sb", "2f", 0.5, 0.1697, 0.25]], "relaxed_in": "r²SCAN", "starting_structure": "a calculated one from the Alexandria database"}, "ground_state": {"method": "r²SCAN", "program": "dft", "energy_above_hull_meV_per_atom": 60, "magnetic_order": "none"}, "notes_on_the_results": {"notes": ["The free electrons' plasma energy is 5.04 eV (5.3 at 38° from c, 5.0 along b and 4.8 at 50° from a). With the transitions between bands, the lowest plasmon lies at 9.95 eV, where the mean ε₁ rises through zero and ε₂, with the free electrons' part, is 1.9.", "The mean ε₂ of the transitions between bands is already over 1 at 0.3 eV, the lowest energy that is looked at, so no onset is given. A clear window, in which it stays under 1 just above the plasmon, is looked for only where the plasmon lies under 5 eV.", "At 633 nm, depending on the polarisation, the reflectance runs from 70 to 77%, a contrast of 7 points.", "The absorption of a small sphere of it in water has no strong, clear peak between 0.5 and 5 eV, but rises to 101 μm² per μm³ by 5 eV. The sphere's plasmon needs ε₁ near −3.5 and a small ε₂."]}, "run_times": {"this_property": ["r²SCAN single point with independent-particle optics (12 atoms, 240 k-points, 60-point k-mesh for the optics, 178 bands, k·p interpolation between the k-points): 67 s on 16 vCPUs (Intel Xeon)."]}}